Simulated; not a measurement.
{"formula": "Zn3BeS4", "space_group": "I-42m", "property": "surface energy and band edges", "of": {"face": "(0 0 1)", "termination": "half a plane of Zn, with 2 S at 1.38 Å beneath it as cut"}, "method": {"name": "r²SCAN on a slab, with HSE06 for the band edges that are marked so", "program": "dft", "known_error": "In our tests on ten faces, ionisation energies were on average 0.4 eV off in HSE06 and 0.8 in r²SCAN, and up to 1.1 and 1.7 too low (MgO), and seven faces' affinities 0.3 and 0.4 eV off on average, and up to 0.9 and 1.2; the surface energy is untested."}, "notes": ["The cut leaves half of one plane on each side, and a face that ends in a whole plane can have very different values.", "The cut breaks 14.4 Zn–S (2.32 Å) bonds per nm², for the two new faces together.", "The slab is bare and stoichiometric. A learned potential (PET-OMat) chose its cut and starting positions, from which r²SCAN relaxed it, with its middle held. A reconstruction may have been missed.", "The remaining notes are on the crystal's structure and ground state.", "The gap in r²SCAN is typically 20 to 30% too narrow, by our tests."], "caution": "Some of these results are doubtful; see the notes after them.", "structure": {"cell": {"a": 5.262, "c": 10.485}, "sites": [["Zn", "2a", 0, 0, 0], ["Zn", "4d", 0, 0.5, 0.25], ["Be", "2b", 0, 0, 0.5], ["S", "8i", 0.2329, 0.2329, 0.382]], "relaxed_in": "r²SCAN", "starting_structure": "a calculated one from the Alexandria database", "slab": {"atoms": 32, "thickness_A": 21.0, "surface_cell": {"a": 5.26, "b": 5.26, "gamma": 90.0}}}, "values": {"surface_energy_J_per_m2": 0.9, "ionisation_energy_eV": 5.81, "electron_affinity_eV": 2.44, "ionisation_energy_hse06_eV": 6.18, "electron_affinity_hse06_eV": 2.17, "gap_at_face_eV": 3.37, "tensile_surface_stress_averaged_over_directions_N_per_m": -0.4, "outer_atoms_move_out_from_slab_middle_A": {"Zn": -1.03}}, "ground_state": {"method": "r²SCAN", "program": "dft", "energy_above_hull_meV_per_atom": 12, "magnetic_order": "none"}, "notes_on_the_results": {"notes": ["Relaxing moves Zn atoms by up to 1.0 Å, so the values are of a face that has rearranged, and may no longer end as it was cut."]}, "run_times": {"this_property": ["The learned potential PET-OMat, first guess at the structure, which DFT may not use (8 atoms): 7 s on 4 vCPUs (AMD EPYC).", "The learned potential PET-OMat, screening and relaxations of candidate slabs, 3 runs (at most 128 atoms): from 34 s (1 face) to 4.8 min (13 faces) on 16 vCPUs, summing to 6.2 min.", "r²SCAN relaxation in a fixed cell, 6 runs (cell with vacuum): from 11 s (24 atoms, 16 k-points, 3 steps) to 58 s (72 atoms, 8 k-points, 5 steps) on 16 vCPUs (AMD EPYC), summing to 2.5 min.", "r²SCAN single point, 4 runs (cell with vacuum): from 18 s (40 atoms, 16 k-points) to 1.7 min (72 atoms, 8 k-points) on 16 vCPUs (AMD EPYC), summing to 2.8 min.", "r²SCAN single point, 9 runs: from 9 s (8 atoms, 80 k-points) to 46 s (32 atoms, 16 k-points, cell with vacuum) on 4 vCPUs (AMD EPYC), summing to 3.3 min.", "r²SCAN single point with band energies, 3 runs (cell with vacuum): from 34 s (32 atoms, 16 k-points, bands at 28 k-points) to 1.8 min (72 atoms, 8 k-points, bands at 18 k-points) on 16 vCPUs (AMD EPYC), summing to 3.2 min.", "r²SCAN single point with band energies, 2 runs (8 atoms, bands at 1 k-point): 6 s (32 k-points) and 6 s (75 k-points) on 4 vCPUs (AMD EPYC).", "HSE06 single point with band energies (8 atoms, 32 k-points, bands at 1 k-point): 9 s on 16 vCPUs (AMD EPYC).", "HSE06 single point, 3 runs (cell with vacuum): from 61 s (24 atoms, 4 k-points) to 8.1 min (48 atoms, 3 k-points) on 16 vCPUs (AMD EPYC), summing to 12 min.", "Together these used 7.3 vCPU-hours.", "These runs were for 3 cuts of its faces together."]}}